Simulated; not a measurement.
{"formula": "Sr2Fe3O3Se2", "space_group": "Pbam", "property": "vacancy", "of": {"defect": "Se vacancy", "charge": 0}, "method": {"name": "r²SCAN supercell, relaxed in a fixed cell", "program": "dft", "known_error": "In 25 pure metals the vacancy's energy was 0.3 eV from the measured one on average and up to 1.1 eV off, and five vacancies other than O's in compounds with a gap were 0.2 to 1.1 eV too low; no alloy or metallic compound was checked, and of magnetic compounds only two oxides, whose O vacancies were 0.3 and 0.9 eV too high."}, "notes": ["It is in an antiferromagnetic supercell of 120 atoms that repeats every 12.9 Å.", "In the compound the chemical potential of Se is at most its element's, and wherever it is lower, the vacancy costs less by as much.", "Only the neutral defect was calculated, though in a crystal with a gap a charged one may cost less.", "The remaining notes are on the crystal's structure and ground state.", "r²SCAN can choose the wrong magnetic order, or give one to a crystal that really has none.", "r²SCAN puts the magnetic metals Cr, Fe and Co too low in energy beside many of their compounds, so this crystal's energy above the hull may be too high."], "caution": "The crystal's structure or ground state is in some doubt; see the notes after the results.", "values": {"formation_energy_with_its_atom_put_in_its_element_eV": 3.66, "the_same_with_no_atom_moved_eV": 3.89, "element_as": "trigonal Se (space group P3_121)", "change_of_net_moment_muB": 0.0}, "structure": {"cell": {"a": 7.81, "b": 10.266, "c": 3.947}, "sites": [["Sr", "4g", 0.0914, 0.3493, 0], ["Fe", "2a", 0, 0, 0], ["Fe", "4h", 0.2435, 0.5868, 0.5], ["O", "2d", 0, 0.5, 0.5], ["O", "4g", 0.2329, 0.0824, 0], ["Se", "4h", 0.0988, 0.8348, 0.5]], "relaxed_in": "r²SCAN", "starting_structure": "a calculated one from the Open Quantum Materials Database"}, "ground_state": {"method": "r²SCAN", "program": "dft", "energy_above_hull_meV_per_atom": 101, "magnetic_order": "antiferromagnetic"}, "notes_on_the_results": {"notes": ["A magnetic order or a slight distortion makes its Se atoms unlike, and this is the cheapest that was calculated.", "Relaxing moves the nearest atoms: 5 Fe by between 0.47 Å inwards and 0.13 Å outwards; 4 Sr by 0.04 Å inwards on average. The only distance that shortens by 0.4 Å or more, to under 3.6 Å, is Fe–Fe, from 3.95 to 3.32 Å.", "The crystal's gap in r²SCAN is 0.91 eV, and the vacancy leaves no level deep in it, and no free electrons or holes. Its empty levels lie down to about 0.1 eV under the conduction band, and its filled levels lie up to about 0.2 eV above the valence band, so any electrons that it frees lie there or lower.", "A learned potential (PET-OMat) gave DFT its first guesses, and found no other low minimum by pushing the atoms around this vacancy. DFT also started from the undistorted crystal, and that gave the form that counts. Also relaxed: Se from its first guess, 0.04 eV higher (its largest move is Fe's 0.36 Å and its highest filled level lies about 0.2 eV above the valence band); another Se, 0.08 eV higher (its largest move is Fe's 0.37 Å and its highest filled level lies about 0.3 eV above the valence band).", "The remaining notes are on the crystal's structure and ground state.", "In its magnetic order, a distortion shifts atoms by up to 0.04 Å, which is averaged out in the structure that is given.", "Without a U, the gap in r²SCAN of a compound with moments on an open d shell can be several times too narrow."]}, "run_times": {"this_property": ["The learned potential PET-OMat, relaxations of a supercell with a vacancy (119 atoms, 2 defect positions): 59 s on 16 vCPUs (AMD EPYC).", "r²SCAN relaxation in a fixed cell, 5 runs (6 k-points, spin-polarised): from 6.9 min (120 atoms, 5 steps) to 20 min (119 atoms, 14 steps) on 16 vCPUs (Intel Xeon), summing to 64 min.", "r²SCAN single point, 8 runs (spin-polarised): from 27 s (40 atoms, 18 k-points) to 32 min (119 atoms, 3×3×3 k-mesh) on 16 vCPUs, summing to 77 min.", "Together these used 38 vCPU-hours.", "Its runs, timed or not, include those on the perfect crystal, but not any shared ones behind its element's energy."]}}